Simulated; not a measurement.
{"formula": "Ca2AlNbO6", "space_group": "I4/m", "property": "band gap", "method": {"name": "HSE06, without phonons or spin–orbit coupling, but for the values that name the coupling", "program": "dft"}, "notes": ["HSE06's band edges were sought on its k-mesh, at points where the ground state's bands lie at or near their edges, and where its own levels pointed to a narrower gap. So a place that symmetry doesn't fix is usually taken from those bands, and is only rough.", "Coordinates of k are in the reciprocal axes of the conventional cell."], "structure": {"cell": {"a": 5.359, "c": 7.725}, "sites": [["Ca", "4d", 0, 0.5, 0.25], ["Al", "2a", 0, 0, 0], ["Nb", "2b", 0, 0, 0.5], ["O", "4e", 0, 0, 0.2447], ["O", "8h", 0.1911, 0.2988, 0]], "relaxed_in": "r²SCAN", "starting_structure": "a calculated one, made by putting other elements into a structure from the Materials Project or the Crystallography Open Database and relaxing it with the learned potential PET-OMat"}, "values": {"band_gap_eV": 4.89, "gap_type": "indirect", "valence_top_at": "near k = (0.3, 0.3, 0)", "conduction_bottom_at": "Γ", "least_direct_gap_eV": 4.92, "least_direct_gap_at": "near k = (0.17, 0.17, 0)", "band_gap_with_spin_orbit_eV": 4.86}, "ground_state": {"method": "r²SCAN", "program": "dft", "energy_above_hull_meV_per_atom": 15, "band_gap_eV": 3.84, "magnetic_order": "none"}, "notes_on_the_results": {"notes": ["The gap with spin–orbit coupling is HSE06's, less the 0.03 eV that the coupling takes from the gap in r²SCAN on this structure.", "The remaining notes are on the crystal's structure and ground state.", "The crystal lies 15 meV per atom above another structure of this formula, one from Alexandria in space group P2_1/c."], "on_the_method": {"known_error": "In our tests on 35 oxides of early transition metals to which it gave over 4 eV, HSE06's gap was always wider than the measured one, mostly an edge of absorption, by 1.0 eV on average."}}, "run_times": {"this_property": ["HSE06 single point with band energies (10 atoms, 4×4×4 k-mesh, bands at 2 k-points): 11 s on 16 vCPUs (AMD EPYC).", "r²SCAN+SOC single point with band energies (10 atoms, 75 k-points, with a search for the band edges over many further k-points): 9 s on 16 vCPUs (AMD EPYC).", "Together these used 5.3 vCPU-minutes.", "Of these, the runs added for a study of the band edges with spin–orbit coupling (methods run: r²SCAN+SOC) used 2.4 vCPU-minutes.", "A calculation may also rest on runs that weren't added for it."]}}